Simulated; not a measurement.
{"formula": "Sr2YAg5S6", "space_group": "C2/m", "property": "point defect", "of": {"defect": "interstitial H"}, "method": {"name": "r²SCAN supercell at one k-point, searched from several starting structures in PBEsol, corrected for its size, and set against HSE06's band edges", "program": "VASP 6.6.1, with our DFT code for the band edges and the permittivity, and pydefect 0.10.1 for the correction", "known_error": "Hydrogen's levels were 0.07 eV from measured ones on average in eight semiconductors; formation energies were 0.5 eV off for Schottky and Frenkel pairs, nearly all in halides, and a like calculation of neutral oxygen vacancies was 0.8 eV off."}, "notes": ["Charges from +1 to −1 were calculated, in a supercell of 70 atoms whose images lie 11.2 Å apart. There, at one mean-value k-point, away from Γ, VASP relaxed twelve defect structures with PBEsol, and then, with r²SCAN, the best at each charge that the defect held. A relaxation stops, often at its first step in the second functional, once it is predicted to gain under 4 meV more in the first or 8 meV in the second, and that gain is counted. One that runs out of steps may have up to 50 meV left. The size correction (after Kumagai and Oba) uses a static permittivity of 13.9 to 15.1 by axis.", "H₂ is taken as no richer than at 1000 K and 1 bar, and all else is at 0 K. Steam and hydrogen's other gaseous compounds are counted only as solids at 0 K, so in a crystal that hydrogen reduces easily the true formation energy is higher.", "Only its likeliest places were calculated, so a lower one may have been missed. Only the nearest neighbours are listed, so longer bonds may be left out.", "The remaining notes are on the crystal's structure and ground state.", "r²SCAN puts Cu's and Ag's filled d levels too high, so such a compound's gap is typically 0.6 to 1.1 eV too narrow, and can close."], "structure": {"cell": {"a": 13.724, "b": 4.048, "c": 11.226, "beta": 96.6}, "sites": [["Ag", "2a", 0, 0, 0], ["Ag", "4i", 0.0122, 0, 0.2509], ["Ag", "4i", 0.3479, 0, 0.0415], ["Sr", "4i", 0.2568, 0, 0.6953], ["Y", "2d", 0, 0.5, 0.5], ["S", "4i", 0.1289, 0, 0.4504], ["S", "4i", 0.1579, 0, 0.1135], ["S", "4i", 0.3998, 0, 0.271]], "relaxed_in": "r²SCAN", "starting_structure": "a calculated one, made by putting other elements into a structure from the Materials Project or the Crystallography Open Database and relaxing it with the learned potential PET-OMat"}, "values": {"host_band_gap_eV": 2.29, "stable_charges": [1, -1], "transition_levels": [{"charges": "+1/-1", "above_valence_band_eV": 1.52, "below_conduction_band_eV": 0.77}], "formation_energy_with_fermi_level_at_valence_band_top_eV": {"+1": 0.29, "0": 2.08, "-1": 3.34}, "formation_energy_with_fermi_level_in_mid_gap_eV": 1.44, "growth_for_these_energies": {"favours_the_defect": "most", "chemical_potentials_from_elements_at_0_K_eV": {"H": -0.71}, "in_equilibrium_with": ["H₂ gas at 1000 K and 1 bar"]}, "capture_of_a_carrier": {"charge_before": -1, "captures": "hole", "zero_phonon_line_eV": 1.26, "relaxation_energy_eV": 0.35, "mean_phonon_energy_meV": 33, "huang_rhys_factor": 10.6, "classical_barrier_to_nonradiative_capture_eV": 0.61, "emission_peak_if_radiative_eV": 0.91, "emission_width_at_300_K_eV": 0.33}}, "ground_state": {"method": "r²SCAN", "program": "our DFT code", "energy_above_hull_meV_per_atom": 0, "magnetic_order": "none"}, "notes_on_the_results": {"notes": ["Aligned by the mean electrostatic potential, HSE06's valence-band top lies 0.48 eV below r²SCAN's, and its conduction-band bottom 0.14 eV above r²SCAN's, whose gap is 1.67 eV with the supercell's settings. Unless it is said below, a deep level stays put while those edges move, so its depth changes by that edge's shift.", "The level (+1/−1) takes more than one electron at once (negative U), and there the charge 0 lies 0.26 eV higher.", "At a charge of +1, it has 1 S at 1.35 Å, and 2 Ag atoms have moved 0.7 to 0.9 Å away from it. At a charge of −1, it has 3 Ag at 1.91 to 1.97 Å.", "At a charge of −1 the defect can capture a hole from the valence-band top, which frees 1.26 eV. The atoms then move, by 3.1 amu^½ Å in mass-weighted distance, and give 0.35 eV to phonons, so the emission peaks at 0.91 eV. Of that relaxation, 0.14 eV is the correction for the cell's size, mostly for the ions' polarisation beyond it. The motion and its forces are only those within the cell. By the forces that set off that motion, the phonons' mean energy is 33 meV, and so the Huang–Rhys factor is 11. That makes the band 0.25 eV wide at half its height in the cold, and 0.33 eV at 300 K. The two states' parabolas cross 0.61 eV up, which is the classical barrier to capture without light. Any error in HSE06's gap passes into these energies. This capture is at the level (0/−1), 1.26 eV above the valence-band top and 1.03 eV below the conduction-band bottom. That isn't among the levels above, since the state at a charge of 0 misses being stable by 0.26 eV where it comes nearest. In that state, with one unpaired electron and 72% of the atoms' spin on one H, three Ag and two S, it has 3 Ag at 1.87 to 1.95 Å. Stiff modes rule the phonons' mean energy, so the Huang–Rhys factor is a lower bound. In our tests in GaN, this method's emission peaks were 0.15 to 0.9 eV too low."]}, "run_times": {"this_property": ["Our DFT code, r²SCAN single point (14 atoms, 36 k-points): 16 s on 4 vCPUs (Intel Xeon Platinum 8488C).", "Our DFT code, HSE06 single point with band energies (14 atoms, 36 k-points, bands at 2 k-points): 69 s on 16 vCPUs (AMD EPYC).", "Our DFT code, r²SCAN single point with band energies (14 atoms, 96 k-points, bands at 4 k-points): 42 s on 4 vCPUs (Intel Xeon).", "Our DFT code, r²SCAN DFPT Γ-point phonons, permittivity and Born charges with their ground state (14 atoms, 60 k-points, further k-points of its own for the field's response): 82 s on 16 vCPUs (AMD EPYC).", "pydefect, finite-size charge corrections, 13 runs: 2 to 3 s each on 4 vCPUs (AMD EPYC), summing to 32 s.", "Its runs, timed or not, include those on the perfect crystal, and any on an element, but not those behind its hull of competing phases."]}}